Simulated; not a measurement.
{"property": "hyperfine couplings of a paramagnetic defect, as ESR and ENDOR would see them", "host": "monoclinic HfO₂", "formula": "HfO2", "defect": "C on a site of O next to an interstitial F", "symbol": "C_O–F_i", "charge": 0, "spin_S": "1/2", "lies_on": "site 2 of O's 2 kinds (3 Hf at a mean 2.08 Å in the crystal)", "method": "Every coupling is calculated by DFT, and not measured, in the plane-wave PAW program VASP 6.6.1 (a patched build), with the tensors as in Szász, Hornos, Marsman and Gali (Phys. Rev. B 88, 075202). Each is under its method's name: the screened hybrid HSE06; DD-PBE0, an unscreened hybrid with a share of 1/ε∞ = 0.22 of exact exchange (with ε∞ from r²SCAN in our DFT code); the meta-GGA r²SCAN; or the GGA PBEsol. With less exact exchange a trapped carrier tends to spread further. The cell has 144 sites, on r²SCAN's lattice from our DFT code, with the Γ point alone, a cutoff of 400 eV and the PAW files C, F, Hf_sv and O. The starting structure and the spin came from an earlier search over sites, shapes and spins, in r²SCAN and HSE06 in our DFT code. HSE06 relaxed it at that spin, aiming at forces under 0.05 eV/Å. Each method was then made self-consistent at that one structure and spin, from HSE06's orbitals. The contact term includes VASP's perturbative term for the core's polarisation at C, F and O, which VASP finds with a GGA's potential in every method. It leaves out the frozen core's polarisation at Hf. No quadrupole coupling is given for Hf, as the field gradient there depends too much on the PAW file or on spin–orbit coupling. The calculation is scalar-relativistic, with no spin–orbit coupling, and so has no g shift and no orbital term. It has no vibrations either. Nuclear spins, moments and abundances are from EasySpin's table, after Stone (IAEA INDC(NDS)-0658 and 0650).", "lab_check": "For nuclei other than transition-metal guests' own, the method passed its check against 73 measured couplings of 45 centres: HSE06's median error in a coupling's size was 7%, with 65 within 30%. DD-PBE0's was 7%, r²SCAN's 10% and PBEsol's 19%. HSE06's median error in 16 measured quadrupole couplings' sizes was 8%, and 58 of 71 centres had the point group of their source's model. Signs weren't checked, and many of the measured values were read from abstracts or from others' tables. Another 8 measured centres have no finished calculation.", "known_error": "In tests in HSE06 on a few centres, the largest coupling of the atom with the most spin changed by up to 7% in a cell twice as large (5 centres, in SiC, AlN, Si₃N₄ and HfO₂), by up to 3% with a higher cutoff and finer grids (9 centres), and by under 1% when relaxed further (10). In the first two of those tests, weaker couplings changed by up to 11% and 6%. All of those were at the Γ point. For five more centres in smaller cells of InGaZnO₄, In₂O₃ and ZnO, three of them at a mean-value point, the higher cutoff and finer grids changed none by over 4%. In narrower gaps the spin reaches further, and the errors are larger: for Se⁺ in Si, in PBEsol, 512 sites on a mesh changed the nearest Si's coupling by about 20%, and a weaker one by over a factor of two. Each PAW file was tested on a few small radicals or free ions, against all-electron X2C in PySCF in the same functional, with the coupling's operator by our own code. Each isotope below has VASP's error in a for the worst test with s-like spin, and for the worst with pure p or d spin, whose a comes from polarisation alone, where there was such a test. Those errors are percentages of the all-electron HSE06 value, and a positive one lies on the side away from zero. With p or d spin, much of r²SCAN's and PBEsol's difference from HSE06 in a is this error in the core's treatment, so b and the atoms' spins compare the functionals more fairly. The field gradients weren't tested in that way. Quadrupole couplings of B, Zn, Ga, Ge and In may be somewhat off. Searching 61 defects again, with three times the random moves, found a lower state at 7 of their 183 stable charges (4%).", "definitions": "Couplings are for H = S·A·I, with the state's whole spin S, and include the sign of the isotope's magnetic moment. The isotropic part a is the contact term. The axial part b is half of the dipolar principal value of largest size, so an axial tensor has a + 2b along its axis and a − b across it. At g = 2, 28.0 MHz splits a line by 1 mT. Vzz is the electric field gradient's principal value of largest size, and η is |Vxx − Vyy|/|Vzz|. In the methods other than HSE06, b and Vzz are from the principal values whose axes lie nearest to HSE06's. An atom's spin is the net spin, in electrons, of all the space that is nearer to it than to any other atom, so a vacancy's is shared among its neighbours. The parts by angular momentum are those within its PAW sphere, which misses much of a diffuse orbital and can take in some of a neighbour's. Places are in Å from the defect's middle. They and the axes are in the Cartesian frame of the primitive cell below. A small v is a vacancy.", "notes": ["The search met a lower state, at this charge or another, in which the host had rearranged further or another defect had formed. That state wasn't taken as a start."], "structure_in_HSE06": {"in_words": "One F lies 0.75 Å from a 3-fold site of O, with 3 Hf at 2.17 to 2.45 Å, 5 O at 2.48 to 2.71 Å and 1 C at 2.53 Å. One C lies between the sites, with 1 O at 1.44 Å and 3 Hf at 2.21 to 2.53 Å. Those two atoms are 2.53 Å apart.", "atoms_as_element_x_y_z_spin": ["F -0.31 -0.78 0.95 0.03", "C 0.31 0.77 -0.95 0.68", "O 0.52 0.33 -2.31 0.10", "Hf -1.15 1.21 1.07 0.01", "Hf 1.77 -1.46 0.71 0.02", "Hf 2.14 1.60 -1.87 -0.01", "Hf -0.87 -1.06 -1.41 0.03", "O 0.62 -3.03 1.39 0.00", "O -0.47 0.60 3.04 0.00", "O -2.39 0.09 -0.45 0.01", "O -1.86 -2.57 -0.28 0.00", "O 1.10 3.32 -1.30 0.02", "O 0.91 -2.06 -1.10 0.02", "O 2.90 0.09 -0.50 0.03", "O 0.55 2.27 1.40 0.00", "O -2.75 0.07 2.11 0.00", "O -2.27 -2.46 2.34 0.00", "O -1.86 2.67 -0.29 0.02", "O 2.33 0.06 2.08 0.00"]}, "spin_on_all_atoms_by_element": {"HSE06": {"C": 0.68, "F": 0.03, "Hf": 0.07, "O": 0.22}, "DD-PBE0": {"C": 0.68, "F": 0.03, "Hf": 0.07, "O": 0.23}, "r²SCAN": {"C": 0.68, "F": 0.03, "Hf": 0.07, "O": 0.23}, "PBEsol": {"C": 0.62, "F": 0.03, "Hf": 0.1, "O": 0.25}}, "isotopes": {"¹⁹F": {"I": "1/2", "γ/2π_MHz/T": 40.078, "natural_abundance_percent": 100.0, "tests_on_radicals": {"with s-like spin": {"all_electron_a_in_HSE06_MHz": 999, "VASP's_error_percent": {"HSE06": -1, "r²SCAN": 7, "PBEsol": 0}}, "with pure p spin": {"all_electron_a_in_HSE06_MHz": 153, "VASP's_error_percent": {"HSE06": 32, "r²SCAN": 205, "PBEsol": 59}}, "VASP's_error_in_b_in_HSE06_percent": 1}}, "¹³C": {"I": "1/2", "γ/2π_MHz/T": 10.708, "natural_abundance_percent": 1.07, "tests_on_radicals": {"with s-like spin": {"all_electron_a_in_HSE06_MHz": 288, "VASP's_error_percent": {"HSE06": 1, "r²SCAN": 9, "PBEsol": 5}}, "with pure p spin": {"all_electron_a_in_HSE06_MHz": 83.2, "VASP's_error_percent": {"HSE06": 5, "r²SCAN": 40, "PBEsol": 19}}, "VASP's_error_in_b_in_HSE06_percent": 3}}, "¹⁷O": {"I": "5/2", "γ/2π_MHz/T": -5.774, "Q_barn": -0.0256, "natural_abundance_percent": 0.038, "tests_on_radicals": {"with s-like spin": {"all_electron_a_in_HSE06_MHz": -275, "VASP's_error_percent": {"HSE06": 3, "r²SCAN": 15, "PBEsol": 6}}, "with pure p spin": {"all_electron_a_in_HSE06_MHz": -58.8, "VASP's_error_percent": {"HSE06": 5, "r²SCAN": 69, "PBEsol": 19}}, "VASP's_error_in_b_in_HSE06_percent": 2}}, "¹⁷⁷Hf": {"I": "7/2", "γ/2π_MHz/T": 1.728, "Q_barn": 3.37, "natural_abundance_percent": 18.6, "tests_on_radicals": {"with pure d spin": "none", "with s-like spin": {"all_electron_a_in_HSE06_MHz": 511, "VASP's_error_percent": {"HSE06": 10, "r²SCAN": 10, "PBEsol": 12}}, "VASP's_error_in_b_in_HSE06_percent": -7}}}, "about_the_shells": "No symmetry was imposed on the runs. The approximate point group has those of the crystal's operations that keep the nearby atoms within 0.07 Å (0.2 Å in a flexible network, if its bonds match), and the main spins and their couplings within 15%, in HSE06 or on a mesh if one was run. Spins and tensors are averaged over it, since the supercell and its k-point often have less symmetry than the defect. Where they split like nuclei by more than that, the group found is too low. A shell is the nuclei of one element that lie about as far from the defect's middle and whose principal values match within about 5% of the largest, by symmetry or by chance. Its values are their mean, and its place, neighbours and axis are those of one of them. Only the defect's own atoms, those with the most spin and the most strongly coupled are given, and none that lies nearly as close to the defect's image in the next cell. The values are for one frozen structure, whose spin can be gathered on fewer atoms than ESR finds. A real centre that hops or tunnels between like distortions shows their average, and one on another of the host's sites may differ.", "approximate_point_group": "C1", "shells": [{"nucleus": "¹⁹F", "count": 1, "role": "the defect's own", "place_Å": "-0.31 -0.78 0.95", "from_the_nearest_atom_with_the_most_spin_Å": 2.53, "neighbours": "3 Hf at 2.17 to 2.45 Å and 1 O at 2.48 Å", "spin_on_each_atom": {"HSE06": 0.028, "DD-PBE0": 0.028, "r²SCAN": 0.027, "PBEsol": 0.031}, "spin_in_its_sphere_in_HSE06": {"s": 0.002, "p": 0.014}, "isotropic_a_MHz": {"HSE06": 151, "DD-PBE0": 151, "r²SCAN": 150, "PBEsol": 151}, "core's_part_of_a_in_HSE06_MHz": -20.2, "axial_b_MHz": {"HSE06": 35.0, "DD-PBE0": 35.3, "r²SCAN": 36.4, "PBEsol": 38.0}, "principal_values_in_HSE06_MHz": [221, 117, 116], "axis_of_b_in_HSE06": "-0.42 -0.54 0.73"}, {"nucleus": "¹³C", "count": 1, "role": "the defect's own and the one with the most spin in HSE06", "place_Å": "0.31 0.77 -0.95", "neighbours": "1 O at 1.44 Å and 3 Hf at 2.21 to 2.53 Å", "spin_on_each_atom": {"HSE06": 0.681, "DD-PBE0": 0.676, "r²SCAN": 0.678, "PBEsol": 0.621}, "spin_in_its_sphere_in_HSE06": {"s": 0.021, "p": 0.339}, "isotropic_a_MHz": {"HSE06": 65.0, "DD-PBE0": 63.2, "r²SCAN": 134, "PBEsol": 51.3}, "core's_part_of_a_in_HSE06_MHz": -72.3, "axial_b_MHz": {"HSE06": 63.4, "DD-PBE0": 63.1, "r²SCAN": 65.6, "PBEsol": 57.1}, "principal_values_in_HSE06_MHz": [192, 4.93, -1.71], "axis_of_b_in_HSE06": "-0.55 0.79 -0.28"}, {"nucleus": "¹⁷O", "count": 1, "place_Å": "0.52 0.33 -2.31", "from_the_nearest_atom_with_the_most_spin_Å": 1.44, "neighbours": "1 C at 1.44 Å and 3 Hf at 2.11 to 2.21 Å", "spin_on_each_atom": {"HSE06": 0.105, "DD-PBE0": 0.105, "r²SCAN": 0.106, "PBEsol": 0.11}, "spin_in_its_sphere_in_HSE06": {"s": 0.002, "p": 0.074}, "isotropic_a_MHz": {"HSE06": -15.4, "DD-PBE0": -14.5, "r²SCAN": -26.9, "PBEsol": -7.65}, "core's_part_of_a_in_HSE06_MHz": 14.1, "axial_b_MHz": {"HSE06": -18.0, "DD-PBE0": -18.0, "r²SCAN": -17.0, "PBEsol": -18.1}, "principal_values_in_HSE06_MHz": [-51.3, 3.22, 1.92], "axis_of_b_in_HSE06": "-0.56 0.74 -0.38", "quadrupole_coupling_eQVzz/h_MHz": {"HSE06": -6.43, "DD-PBE0": -6.42, "r²SCAN": -6.46, "PBEsol": -5.99}, "η_in_HSE06": 0.21}, {"nucleus": "¹⁷⁷Hf", "count": 1, "place_Å": "-0.33 1.19 -4.15", "from_the_nearest_atom_with_the_most_spin_Å": 3.29, "neighbours": "7 O at 2.04 to 2.22 Å", "spin_on_each_atom": {"HSE06": 0.011, "DD-PBE0": 0.012, "r²SCAN": 0.013, "PBEsol": 0.014}, "spin_in_its_sphere_in_HSE06": {"s": 0.001, "p": 0.001, "d": 0.01}, "isotropic_a_MHz": {"HSE06": 31.9, "DD-PBE0": 32.4, "r²SCAN": 32.7, "PBEsol": 37.2}, "axial_b_MHz": {"HSE06": 1.89, "DD-PBE0": 1.92, "r²SCAN": 1.77, "PBEsol": 2.19}, "principal_values_in_HSE06_MHz": [35.6, 30.1, 29.9], "axis_of_b_in_HSE06": "0.36 -0.37 0.86"}, {"nucleus": "¹⁷O", "count": 1, "place_Å": "2.90 0.09 -0.50", "from_the_nearest_atom_with_the_most_spin_Å": 2.72, "neighbours": "4 Hf at 2.10 to 2.26 Å", "spin_on_each_atom": {"HSE06": 0.026, "DD-PBE0": 0.026, "r²SCAN": 0.026, "PBEsol": 0.028}, "spin_in_its_sphere_in_HSE06": {"s": 0.002, "p": 0.015}, "isotropic_a_MHz": {"HSE06": -16.6, "DD-PBE0": -16.4, "r²SCAN": -17.9, "PBEsol": -14.4}, "core's_part_of_a_in_HSE06_MHz": 2.43, "axial_b_MHz": {"HSE06": -3.45, "DD-PBE0": -3.47, "r²SCAN": -3.71, "PBEsol": -3.55}, "principal_values_in_HSE06_MHz": [-23.5, -13.2, -13.1], "axis_of_b_in_HSE06": "0.98 -0.20 -0.02", "quadrupole_coupling_eQVzz/h_MHz": {"HSE06": -1.12, "DD-PBE0": -1.11, "r²SCAN": -1.1, "PBEsol": -1.05}, "η_in_HSE06": 0.27}, {"nucleus": "¹⁷⁷Hf", "count": 1, "place_Å": "2.14 1.60 -1.87", "from_the_nearest_atom_with_the_most_spin_Å": 2.21, "neighbours": "7 O at 2.09 to 2.27 Å and 1 C at 2.21 Å", "spin_on_each_atom": {"HSE06": -0.013, "DD-PBE0": -0.012, "r²SCAN": -0.014, "PBEsol": -0.01}, "spin_in_its_sphere_in_HSE06": {"s": -0.001, "p": -0.001, "d": -0.013}, "isotropic_a_MHz": {"HSE06": -16.1, "DD-PBE0": -15.9, "r²SCAN": -18.7, "PBEsol": -13.8}, "axial_b_MHz": {"HSE06": 0.47, "DD-PBE0": 0.47, "r²SCAN": 0.45, "PBEsol": 0.44}, "principal_values_in_HSE06_MHz": [-16.9, -16.2, -15.1]}, {"nucleus": "¹⁷O", "count": 1, "place_Å": "-1.86 2.67 -0.29", "from_the_nearest_atom_with_the_most_spin_Å": 2.95, "neighbours": "4 Hf at 2.11 to 2.26 Å", "spin_on_each_atom": {"HSE06": 0.023, "DD-PBE0": 0.023, "r²SCAN": 0.023, "PBEsol": 0.024}, "spin_in_its_sphere_in_HSE06": {"s": 0.001, "p": 0.011}, "isotropic_a_MHz": {"HSE06": -11.5, "DD-PBE0": -11.3, "r²SCAN": -12.6, "PBEsol": -10.2}, "core's_part_of_a_in_HSE06_MHz": 1.82, "axial_b_MHz": {"HSE06": -2.63, "DD-PBE0": -2.65, "r²SCAN": -2.84, "PBEsol": -2.69}, "principal_values_in_HSE06_MHz": [-16.7, -8.84, -8.81], "axis_of_b_in_HSE06": "0.76 -0.50 -0.42", "quadrupole_coupling_eQVzz/h_MHz": {"HSE06": -0.91, "DD-PBE0": -0.91, "r²SCAN": -0.92, "PBEsol": -0.88}, "η_in_HSE06": 0.41}, {"nucleus": "¹⁷O", "count": 1, "place_Å": "1.10 3.32 -1.30", "from_the_nearest_atom_with_the_most_spin_Å": 2.69, "neighbours": "3 Hf at 2.02 to 2.11 Å", "spin_on_each_atom": {"HSE06": 0.017, "DD-PBE0": 0.017, "r²SCAN": 0.018, "PBEsol": 0.019}, "spin_in_its_sphere_in_HSE06": {"s": 0.001, "p": 0.012}, "isotropic_a_MHz": {"HSE06": -8.8, "DD-PBE0": -8.68, "r²SCAN": -9.54, "PBEsol": -7.73}, "core's_part_of_a_in_HSE06_MHz": 1.99, "axial_b_MHz": {"HSE06": -2.79, "DD-PBE0": -2.81, "r²SCAN": -3.04, "PBEsol": -2.96}, "principal_values_in_HSE06_MHz": [-14.4, -6.09, -5.94], "axis_of_b_in_HSE06": "0.49 0.87 -0.06", "quadrupole_coupling_eQVzz/h_MHz": {"HSE06": 1.37, "DD-PBE0": 1.32, "r²SCAN": 1.17, "PBEsol": 1.01}, "η_in_HSE06": 0.59}], "agreement_between_methods": {"about": "Each is against HSE06. The overlap is 1 − Σ|s − s′|/Σ(|s| + |s′|) over all atoms, and is 1 where their spins are the same. The counts and the mean are over the shells above that have a principal value of 5 MHz or more in HSE06, and the mean is of the changes' sizes, in the principal value whose axis lies nearest to that of HSE06's largest. DD-PBE0 has nearly HSE06's share of exact exchange in this host, so their agreement is little test.", "DD-PBE0": {"overlap_of_the_atoms'_spins": 1.0, "shells_with_the_same_sign_of_a": "8 of 8", "same_strongest_shell": true, "mean_change_in_the_largest_principal_value_percent": 1}, "r²SCAN": {"overlap_of_the_atoms'_spins": 0.99, "shells_with_the_same_sign_of_a": "8 of 8", "same_strongest_shell": false, "mean_change_in_the_largest_principal_value_percent": 12}, "PBEsol": {"overlap_of_the_atoms'_spins": 0.94, "shells_with_the_same_sign_of_a": "8 of 8", "same_strongest_shell": true, "mean_change_in_the_largest_principal_value_percent": 10}}, "host_crystal": {"space_group": "P2_1/c", "primitive_cell_Å": ["5.1136 0.0000 -0.0068", "0.0000 5.1816 0.0000", "-0.8647 0.0000 5.2237"], "supercell_matrix": [[-1, 2, -1], [1, 2, 1], [2, -1, -1]], "nearest_image_Å": 12.4}, "run_times": ["a rough start in PBEsol or PBEsol+U, an HSE06 relaxation, and the couplings in HSE06 and then in the three other methods, in VASP (145 atoms): 6,449 s on 16 vCPUs (AMD EPYC)."]}